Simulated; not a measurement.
{"formula": "MgB2", "space_group": "P6/mmm", "property": "the elastic constants, and the bulk, shear and Young's moduli, in a hybrid", "method": {"name": "small strains in a hybrid, starting from the crystal as relaxed in HSEsol", "program": "dft", "run_in": "HSEsol", "as_run": ["The DFT code strained the relaxed crystal in HSEsol. Its stresses are corrected for a coarse k-mesh by runs of r²SCAN. r²SCAN has next to no gap there, so that correction is rough."], "in_general": "The crystal is strained slightly along each independent direction, in the hybrid that relaxed it and its own magnetic order. Each cell's atoms are relaxed on a coarse k-mesh, and r²SCAN's change of stress on a fine one corrects for that, except in a magnetic or correlated insulator, or where a strain nearly closes r²SCAN's gap. The moduli are Hill's means at 0 K. The DFT code relaxes the crystal and each strained cell's atoms, and gives the stresses. Our own scripts combine them and fit the constants."}, "caution": "Some of these results are doubtful; see the notes after them.", "structure": {"cell": {"a": 3.063, "c": 3.475}, "sites": [["Mg", "1a", 0, 0, 0], ["B", "2d", "1/3", "2/3", 0.5]], "relaxed_in": "HSEsol", "starting_structure": "a measured one from the Crystallography Open Database"}, "values": {"bulk_modulus_in_GPa": 156, "shear_modulus_in_GPa": 129, "Young's_modulus_in_GPa": 304}, "notes_on_the_results": {"notes": ["The DFT code strained the relaxed crystal in HSEsol. Its stresses are corrected for a coarse k-mesh by runs of r²SCAN. r²SCAN has next to no gap there, so that correction is rough.", "Elastic constants in GPa (atoms relaxed under strains of about 2%, x along a and y in the plane of a and b): C₁₁ = 446, C₁₂ = 65.4, C₁₃ = 33.8, C₃₃ = 286, C₄₄ = 79.9.", "A polycrystal, by Hill's mean: bulk modulus 156 GPa, shear modulus 129 GPa, Young's modulus 304 GPa, Poisson's ratio 0.18.", "With 1,210 k-points on the coarse mesh in place of 900, the bulk and shear moduli are 156 and 126 GPa, and single strains' stiffnesses move by up to 12%.", "Held at the hybrid's lattice and not its own, and with its atoms relaxed, r²SCAN gives a bulk modulus of 160 GPa and a shear modulus of 133 GPa."], "on_the_method": {"caveats": ["With 1,210 k-points on the coarse mesh in place of 900, the bulk and shear moduli are 156 and 126 GPa, and single strains' stiffnesses move by up to 12%."]}}, "run_times": {"this_calculation": ["r²SCAN relaxation in a fixed cell for the elastic constants, 5 runs (3 atoms, 12,096 k-points): from 4 s (1 step) to 27 s (5 steps) on 16 vCPUs (AMD EPYC), summing to 60 s.", "HSEsol relaxation in a fixed cell for the elastic constants, 4 runs (3 atoms, 900 k-points): from 7 s (1 step) to 2.1 min (6 steps) on 16 vCPUs (AMD EPYC), summing to 3.2 min.", "r²SCAN single point for the elastic constants, 10 runs (3 atoms): from 2 s (900 k-points) to 6 s (12,096 k-points) on 4 vCPUs (Intel Xeon), summing to 31 s.", "r²SCAN single point for the elastic constants, 2 runs (3 atoms, 12,096 k-points): 6 to 9 s each on 16 vCPUs (Intel Xeon).", "HSEsol single point for the elastic constants, 4 runs (3 atoms, 1,210 k-points): 11 to 43 s each on 16 vCPUs, summing to 1.8 min.", "Together these used 1.7 vCPU-hours."]}}